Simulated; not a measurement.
{"formula": "Pb2Cu(OH)4Cl2", "space_group": "P4mm", "property": "Bader charges", "method": {"name": "r²SCAN+U+rVV10 (U = 3 eV on Cu), with Bader's analysis of the density", "program": "our DFT code", "known_error": "In our tests on over 100 crystals, our DFT code's and VASP's mean charges of an element differed by 0.01 e in the median, and by about 0.3 e at most, in perchlorates, where our DFT code's match a calculation with all the electrons."}, "notes": ["A Bader charge is not an oxidation state: in a salt it's usually smaller, and in an alloy it also counts how the atoms share the space.", "Our own script averages the atoms' charges, and gives any maximum of the density on a bond between two like atoms of a non-metal or metalloid to those atoms.", "The values leave out spin–orbit coupling.", "The remaining notes are on the crystal's structure and ground state.", "In our tests on ten oxides and oxychlorides of divalent Cu, the gap in r²SCAN with a U missed measured ones by 0.4 eV on average, and was from 1.0 too narrow to 0.4 too wide.", "r²SCAN+U+rVV10 can choose the wrong magnetic order, or give one to a crystal that really has none.", "Where Cu is beyond divalent, the gap and the moments can be false: r²SCAN with a U gave both to LaCuO₃, whose films are paramagnetic metals (Wang et al., arXiv:2504.07369, 2025)."], "structure": {"cell": {"a": 5.846, "c": 5.44}, "sites": [["Pb", "2c", 0.5, 0, 0], ["Cu", "1a", 0, 0, 0.3027], ["O", "4d", 0.2352, 0.2352, 0.241], ["H", "4d", 0.3007, 0.3007, 0.3893], ["Cl", "1a", 0, 0, 0.7629], ["Cl", "1b", 0.5, 0.5, 0.6934]], "relaxed_in": "r²SCAN+U+rVV10 (U = 3 eV on Cu)", "starting_structure": "a measured one from the Crystallography Open Database"}, "values": {"mean_charges_e": {"Pb": 1.42, "Cu": 1.22, "O": -1.22, "H": 0.58, "Cl": -0.75}, "mean_basin_volumes_Å3": {"Pb": 23.6, "Cu": 9.7, "O": 15.0, "H": 2.4, "Cl": 29.6}}, "ground_state": {"method": "r²SCAN+U+rVV10", "program": "our DFT code", "energy_above_hull_meV_per_atom": 0, "magnetic_order": "antiferromagnetic"}, "run_times": {"this_property": ["Our DFT code, r²SCAN+U+rVV10 single point with Bader charges (26 atoms, 5×5×5 k-mesh, spin-polarised): 45 s on 16 vCPUs (AMD EPYC)."]}}